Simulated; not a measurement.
{"formula": "La6Fe9Al5", "space_group": "I4/mcm", "property": "magnetic ground state among collinear orders", "method": {"name": "r²SCAN", "program": "dft", "known_error": "On metals of V to Ni other than oxides and halides in our tests, it told rightly whether a magnet has a net moment or is an antiferromagnet in 82 of 96, made strong magnets' net moments 14% too large on average, and gave moments to 13 of 22 that have no magnetic order. Its competing phases and elements may have used any of our builds. Put on one zero, their energies agreed within 0.13 meV per atom in nine of ten, but about one magnetic run in fifty ended in another state."}, "notes": ["The moments are spins alone, and a site's is that within a sphere whose radius is about 0.4 of its atom's shortest bond.", "A label such as La1 counts that element's sites, in the structure's order.", "Moments that are too large can reverse the polarisation's sign, as they do in iron.", "r²SCAN puts the magnetic metals Cr, Fe and Co too low in energy beside many of their compounds, so one that has been made can seem unstable, most of all where that element is among its competing phases.", "In our tests r²SCAN made most magnetic metals' net moments too large, a few by over half. A weak moment can be several times too large, and even a large one may not be real."], "caution": "Some of these results are doubtful; see the notes after them.", "structure": {"cell": {"a": 8.248, "c": 24.347}, "sites": [["La", "8f", 0, 0, 0.108], ["La", "16l", 0.1683, 0.6683, 0.191], ["Fe", "4d", 0, 0.5, 0], ["Fe", "16k", 0.0703, 0.2106, 0], ["Fe", "16l", 0.1765, 0.6765, 0.0546], ["Al", "4a", 0, 0, 0.25], ["Al", "16l", 0.1173, 0.6173, 0.4083]], "relaxed_in": "r²SCAN", "starting_structure": "a calculated one from the Materials Project"}, "values": {"magnetic_order": "ferromagnetic", "kind_of_order_is_decided_in_this_method": false, "net_moment_μB_per_formula_unit": 21.87, "magnetisation_T": 0.62, "site_moments_μB": {"La1": -0.26, "Fe1": 2.33, "Fe2": 2.77, "Fe3": 2.69, "Al1": 0.07, "Al2": -0.09}, "spin_polarisation_at_fermi_level_percent": -27, "list_of_orders": [{"order": "parallel spins", "energy_meV_per_magnetic_atom": 0}, {"order": "spins opposed in none of the Fe1–Fe3 pairs at 2.45 Å, none of the Fe1–Fe2 pairs at 2.46 Å, none of the Fe2–Fe3 pairs at 2.49 Å and all of the Fe3–Fe3 pairs at 9.67 Å", "energy_meV_per_magnetic_atom": 3.0}, {"order": "spins opposed in none of the Fe1–Fe3 pairs at 2.45 Å, none of the Fe1–Fe2 pairs at 2.46 Å, all of the Fe2–Fe3 pairs at 2.49 Å and all of the Fe3–Fe3 pairs at 9.67 Å", "energy_meV_per_magnetic_atom": 130}, {"order": "spins opposed in all of the Fe1–Fe3 pairs at 2.45 Å, none of the Fe1–Fe2 pairs at 2.46 Å, none of the Fe2–Fe3 pairs at 2.49 Å and all of the Fe3–Fe3 pairs at 9.67 Å", "energy_meV_per_magnetic_atom": 137}]}, "ground_state": {"method": "r²SCAN", "program": "dft", "energy_above_hull_meV_per_atom": 35}, "notes_on_the_results": {"notes": ["By their coarse meshes of k-points, the list's energies can be several meV off.", "The polarisation is averaged over about 0.1 eV, and is negative since it favours the minority spin.", "The magnetic order is undecided, since the lowest states are too close to rank with confidence. One of them has opposed spins and no net moment, and the values are for another. The opposed moments on La are too small to count in the order's name, and over 0.5 μB they would make it ferrimagnetic.", "This is the lowest state found from 25 collinear starts. The list's distances and energies, per Fe, are from rougher runs with fewer k-points, on the structure relaxed from parallel spins. With the two compared states relaxed and with the full k-points, the best other state lies 2.3 meV per Fe higher. The list leaves out further states, from +135 up."]}}